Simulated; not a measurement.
{"formula": "TlHgSbCl6", "space_group": "P-31c", "property": "Mössbauer parameters", "of": {"nucleus": "121Sb"}, "method": {"name": "r²SCAN+rVV10", "program": "dft", "known_error": "In our tests its isomer shifts missed 16 measured ones by 0.5 mm/s on average, and its quadrupole couplings missed 83 measured ones of various elements, three of them Sb's, by 10% in the median."}, "notes": ["The parameters are for atoms at rest. Velocities are for the γ ray of 37.13 keV. The coupling is eQVzz, for the ground level's tabulated quadrupole moment Q of −543 mb (Stone, IAEA, INDC(NDS)-0833, 2021).", "The isomer shift is against InSb, from the density at the nucleus by a straight line that is fitted to the measured shifts of 16 sites. In our tests that line put InSb itself at +0.47 mm/s, and not at zero. How well it ranks similar crystals hasn't been tested.", "Spin–orbit coupling is left out, which can move the gradients at and beside Tl, Hg and Sb. In our tests it moved some heavy elements' by next to nothing, and Bi's in Bi₂Se₃ by over half.", "The remaining notes are on the crystal's structure and ground state.", "Without spin–orbit coupling, the gap in r²SCAN+rVV10 of a halide of Tl or Pb is typically about 10% too narrow."], "structure": {"cell": {"a": 6.924, "c": 13.351}, "sites": [["Tl", "2b", 0, 0, 0], ["Hg", "2c", "1/3", "2/3", 0.25], ["Sb", "2d", "2/3", "1/3", 0.25], ["Cl", "12i", 0.0013, 0.3739, 0.6344]], "relaxed_in": "r²SCAN+rVV10", "starting_structure": "a calculated one from the Alexandria database"}, "values": {"sites": {"Sb": {"isomer_shift_mm_per_s": -10.82, "quadrupole_coupling_mm_per_s": -0.19, "Vzz_1e21_V_per_m2": 0.44, "asymmetry": 0, "Vzz_axis": "along c"}}}, "ground_state": {"method": "r²SCAN+rVV10", "program": "dft", "energy_above_hull_meV_per_atom": 65, "magnetic_order": "none"}, "notes_on_the_results": {"notes": ["By Löwdin's projections, Sb's valence shell holds 1.97 s and 1.92 p electrons, of which the p orbital along the axis of Vzz holds 0.63 electrons, and the two across it 0.64 each on average. These counts move charge from anions to cations, so they compare only between sites with like neighbours, and to about 0.03 electron. In our tests an imbalance of under 0.2 electron followed the gradient poorly. In a few test crystals an s electron was worth about −19 mm/s of shift, and a p electron +1."]}, "run_times": {"this_property": ["r²SCAN+rVV10 single point with electric field gradients (18 atoms, 75 k-points): 31 s on 4 vCPUs (Intel Xeon).", "r²SCAN+rVV10 single point (18 atoms, 75 k-points): 47 s on 4 vCPUs (Intel Xeon).", "Together these used 5.2 vCPU-minutes."]}}